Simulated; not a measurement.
{"formula": "K3Cd2PdF9", "space_group": "P-3m1", "property": "magnetic ground state among collinear orders", "method": {"name": "r²SCAN", "program": "dft", "known_error": "On insulators without a U in our tests, it told rightly whether a magnet has a net moment or is an antiferromagnet in 124 of 135, missed measured ordered moments by 0.4 μB on average, and gave an order to 9 of 22 that really have none. Its competing phases and elements may have used any of our builds. Put on one zero, their energies agreed within 0.13 meV per atom in nine of ten, but about one magnetic run in fifty ended in another state."}, "notes": ["The moments are spins alone, and a site's is that within a sphere whose radius is about 0.4 of its atom's shortest bond.", "A label such as F2 counts that element's sites, in the structure's order."], "caution": "Some of these results are doubtful; see the notes after them.", "values": {"magnetic_order": "antiferromagnetic", "kind_of_order_is_decided_in_this_method": true, "net_moment_μB_per_formula_unit": 0.0, "site_moments_μB": {"Pd": [1.4, -1.4], "F2": [0.06, -0.06]}, "list_of_orders": [{"order": "the ground state's order (spins opposed in 2/3 of the Pd–Pd pairs at 6.15 Å and none at 7.55 Å)", "energy_meV_per_magnetic_atom": -12.6}, {"order": "spins opposed in 2/3 of the Pd–Pd pairs at 6.15 Å and all at 7.55 Å", "energy_meV_per_magnetic_atom": -12.6}, {"order": "spins opposed in none of the Pd–Pd pairs at 6.15 Å and all at 7.55 Å", "energy_meV_per_magnetic_atom": -0.6}, {"order": "parallel spins", "energy_meV_per_magnetic_atom": 0}]}, "structure": {"cell": {"a": 6.152, "c": 7.55}, "sites": [["K", "1a", 0, 0, 0], ["K", "2d", "1/3", "2/3", 0.3434], ["Cd", "2d", "1/3", "2/3", 0.8319], ["Pd", "1b", 0, 0, 0.5], ["F", "3e", 0.5, 0, 0], ["F", "6i", 0.1661, 0.8339, 0.6626]], "relaxed_in": "r²SCAN", "starting_structure": "a calculated one from the Alexandria database"}, "ground_state": {"method": "r²SCAN", "program": "dft", "energy_above_hull_meV_per_atom": 36}, "notes_on_the_results": {"notes": ["By their coarse meshes of k-points, the list's energies can be several meV off.", "Spins are opposed in 2/3 of the Pd–Pd pairs at 6.15 Å and in none at 7.55 Å. The spins form alternating (100) layers, 5.3 Å apart. With its spins parallel, the net moment is 2.00 μB per formula unit, which counts the spin outside the spheres too.", "This is the lowest state found from five collinear starts. The list's distances and energies, per Pd, are from rougher runs with fewer k-points, on the structure relaxed from parallel spins. With the full k-points, and relaxed only where that promised a gain, this state lies 12.6 meV per Pd below parallel spins. Relaxing this order promised next to no gain, so its structure is the one to which the parallel start relaxed. The list leaves out the state without moments, which lies at +972.", "By our own fit to the orders' energies, the Pd–Pd pairs at 6.15 Å favour opposed spins, yet this order has 1/3 of them parallel. So a non-collinear order, which this search leaves out, is likely to be lower.", "Without a U, the gap in r²SCAN of a compound with moments on an open d shell can be several times too narrow."]}}